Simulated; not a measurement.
{"formula": "CsAgZn2Cl6", "space_group": "C2/c", "property": "effective masses", "method": {"name": "r²SCAN+rVV10 without spin–orbit coupling or phonons, as the bare bands' conductivity masses, averaged over each edge's carriers at 300 K", "program": "The DFT code and BoltzTraP2 26.3.1", "known_error": "We have no test on bands as narrow as its holes', whose masses depend strongly on the functional, and whose real carriers often hop as small polarons, while in our tests the electrons' masses of 12 semiconductors were 8% off HSE06's."}, "notes": ["A carrier's mass is the harmonic mean over directions.", "The distance to the next band is the least at one k-point, among the states within 0.1 eV of the edge.", "A density-of-states mass gives the effective density of states at 300 K, and can lie under the conductivity mass where a band isn't parabolic.", "Coordinates of k are in the reciprocal axes of the conventional cell.", "The remaining notes are on the crystal's structure and ground state.", "r²SCAN+rVV10 puts Cu's and Ag's filled d levels too high, so such a compound's gap is typically 1 to 2 eV too narrow, and can close."], "values": {"electron_mass_mₑ": 0.41, "electron_masses_by_direction_mₑ": {"at 7° from the normal to the bc plane": 0.38, "along b": 0.41, "at 7° from c": 0.43}, "electron_density_of_states_mass_mₑ": 0.4, "effective_density_of_conduction_states_at_300_K_per_cm3": 6.3e+18, "conduction_bottom_at": "Γ", "distance_to_the_next_conduction_band_eV": 1.32, "hole_mass_mₑ": 17, "hole_masses_by_direction_mₑ": {"at 9° from c": 9.9, "at 9° from the normal to the bc plane": 26, "along b": 27}, "hole_density_of_states_mass_mₑ": 14, "effective_density_of_valence_states_at_300_K_per_cm3": 1.3e+21, "valence_top_at": "near k = (0.56, 0.17, −0.11)", "distance_to_the_next_valence_band_eV": 0.0}, "structure": {"cell": {"a": 13.225, "b": 12.185, "c": 6.973, "beta": 105.64}, "sites": [["Cs", "4e", 0, 0.2014, 0.25], ["Ag", "4e", 0, 0.6123, 0.25], ["Zn", "8f", 0.2185, 0.0916, 0.7924], ["Cl", "8f", 0.1097, 0.4352, 0.1307], ["Cl", "8f", 0.1373, 0.0206, 0.0187], ["Cl", "8f", 0.1649, 0.2636, 0.7155]], "relaxed_in": "r²SCAN+rVV10", "starting_structure": "a calculated one from the Alexandria database"}, "ground_state": {"method": "r²SCAN+rVV10", "program": "dft", "energy_above_hull_meV_per_atom": 24, "magnetic_order": "none"}, "run_times": {"this_property": ["r²SCAN+rVV10 single point with band energies, 6 runs (20 atoms, 24 k-points): from 7 s (bands at 34 k-points) to 29 s (bands at 320 k-points) on 16 vCPUs, summing to 99 s.", "r²SCAN+rVV10 single point with band energies (20 atoms, 24 k-points, bands at 1 k-point): 8 s on 4 vCPUs (AMD EPYC).", "BoltzTraP2, band interpolation and Boltzmann transport (20 atoms, 5 bands, 443 irreducible k-points): 16 s on 4 vCPUs (Intel Xeon).", "Together these used 28 vCPU-minutes."]}}